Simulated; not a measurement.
{"formula": "FePd5Cu4", "space_group": "P4/mmm", "property": "electric field gradients and quadrupole couplings", "method": {"name": "r²SCAN", "program": "our DFT code", "known_error": "In our tests on 74 crystals, none a known magnet or with a U, 83 quadrupole couplings lay typically 10% from the measured ones, but small ones can be far off, and in four salts with nearly degenerate d orbitals Fe's Mössbauer splittings were mostly 1.6 to 3 times too large."}, "notes": ["The gradients are for atoms at rest. Vzz is the tensor's principal value of largest size. A coupling is the size of eQVzz/h, for the isotope's tabulated quadrupole moment Q (Stone, IAEA, INDC(NDS)-0833, 2021). A site's number counts its element's sites in the structure's order.", "The gradients are those of the magnetic state, whose order, uneven filling of the orbitals or slight distortion can give a site a gradient or an asymmetry that the structure's symmetry forbids. Where it makes a site's atoms differ, the largest is given. An NQR line leaves out the hyperfine field of that order, which would split it.", "The remaining notes are on the crystal's structure and ground state.", "r²SCAN puts the magnetic metals Cr, Fe and Co too low in energy beside many of their compounds, so one that has been made can seem unstable, most of all where that element is among its competing phases.", "r²SCAN can give a metal moments that are too large, or that the real one lacks, and can choose the wrong order."], "caution": "Some of these results are doubtful; see the notes after them.", "values": {"sites": {"Fe": {"Vzz_1e21_V_per_m2": 1.72, "asymmetry": 0.0}, "Pd1": {"Vzz_1e21_V_per_m2": -0.35, "asymmetry": 0.0, "isotope": "105Pd", "quadrupole_coupling_size_MHz": 5.54, "highest_NQR_line_MHz": 1.66}, "Pd2": {"Vzz_1e21_V_per_m2": -2.63, "asymmetry": 0.0, "isotope": "105Pd", "quadrupole_coupling_size_MHz": 42.0, "highest_NQR_line_MHz": 12.6}, "Pd3": {"Vzz_1e21_V_per_m2": -0.1, "asymmetry": 0.0, "isotope": "105Pd", "quadrupole_coupling_size_MHz": 1.66, "highest_NQR_line_MHz": 0.498}, "Cu1": {"Vzz_1e21_V_per_m2": 1.07, "asymmetry": 0.0, "Vzz_axis": "along c", "isotope": "63Cu", "quadrupole_coupling_size_MHz": 5.68, "highest_NQR_line_MHz": 2.84}, "Cu2": {"Vzz_1e21_V_per_m2": 0.09, "asymmetry": 0.0, "Vzz_axis": "along c", "isotope": "63Cu", "quadrupole_coupling_size_MHz": 0.502, "highest_NQR_line_MHz": 0.251}}}, "structure": {"cell": {"a": 3.02, "c": 14.651}, "sites": [["Fe", "1a", 0, 0, 0], ["Pd", "1d", 0.5, 0.5, 0.5], ["Pd", "2h", 0.5, 0.5, 0.1003], ["Pd", "2h", 0.5, 0.5, 0.3006], ["Cu", "2g", 0, 0, 0.203], ["Cu", "2g", 0, 0, 0.4009]], "relaxed_in": "r²SCAN", "starting_structure": "a calculated one from the Open Quantum Materials Database"}, "ground_state": {"method": "r²SCAN", "program": "our DFT code", "energy_above_hull_meV_per_atom": 14, "magnetic_order": "ferromagnetic", "kind_of_order_is_decided_in_this_method": false}, "notes_on_the_results": {"notes": ["At Cu2, a coarser mesh of k-points changes the gradient by 15%.", "By Löwdin's projections, Cu1's d orbitals hold 9.78 electrons, and dxy + dx²−y² − (dxz + dyz)/2 − dz² is +0.02, with z along the axis of Vzz; Cu2's d orbitals hold 9.77 electrons, and dxy + dx²−y² − (dxz + dyz)/2 − dz² is 0.00, with z along the axis of Vzz. These counts move charge from anions to cations, so they compare only between sites with like neighbours, and to about 0.03 electron. A positive imbalance makes Vzz more positive, but uneven p orbitals, which aren't counted, often outweigh it.", "The gradient at Pd1, Pd2 and Pd3 is what is left of large parts that cancel. In our repeats of gradients over 0.3 × 10²¹ V/m² that passed our other checks, our DFT code's and VASP's sizes differed by over a quarter at 3 of 36 sites of Pd and 12 of 55 of Pt.", "At Fe, Pd1, Pd2 and Pd3, a coarser mesh of k-points may change the gradient by up to a quarter, or by 0.04 × 10²¹ V/m² where it is small.", "The remaining notes are on the crystal's structure and ground state.", "The magnetic order is undecided, since the lowest states are too close to rank with confidence."]}, "run_times": {"this_property": ["Our DFT code, r²SCAN single point with electric field gradients, 2 runs (10 atoms, spin-polarised): 54 s (1,350 k-points) and 79 s (2,888 k-points) on 16 vCPUs (AMD EPYC).", "Our DFT code, r²SCAN single point (10 atoms, 676 k-points, spin-polarised): 2.0 min on 4 vCPUs (AMD EPYC).", "Together these used 43 vCPU-minutes."]}}